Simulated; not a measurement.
{"what": "The passage of one Pb atom through monolayer 1T-PtS₂ with two S vacancies, one in each face and as close as they can be.", "series": ["Metals through monolayer 1T-PtS₂ with two S vacancies, one in each face and as close as they can be (the metal changes)", "Pb through openings in monolayer 1T-PtS₂ (the opening changes)", "Pb through sheets with two chalcogen vacancies, one in each face and as close as they can be (the sheet changes)"], "method": "Plane-wave PAW DFT in our DFT code, with a smooth cutoff about 570 eV, Gaussian smearing of 0.01 eV, a dipole correction and a search for lower electronic states at each minimum and top. Structures, and every value that names no other method, are from r²SCAN+rVV10 on Γ alone, at its own lattice constant. The values of HSE06+rVV10, rev-vdW-DF2, RPBE are single points at those structures, and not their own minima or saddles. HSE06's rVV10 has our DFT code's own fitted damping. RPBE has no dispersion. Each value under energies includes the change that r²SCAN+rVV10 gave on a Γ-centred 3×3 k-mesh. The periodic cell is neutral, with one guest, and the sheet free-standing, with no substrate, metal film or field. Energies are static, with no zero-point or thermal terms, and with collinear spin and no spin–orbit coupling.", "search": "The learned potential PET-MAD-S 1.6 proposed the structures: it dropped the atom on up to ten spots of each face (or of one, where they're alike) and put it at 16 random places in the sheet, all within 3.3 Å of the defect's middle, and relaxed 15 ways through, of which 1 had its minima relaxed in DFT. The minima and tops given here were then relaxed in r²SCAN+rVV10, with every atom free and the cell fixed, the tops by a climbing elastic band. The atom was also dropped into the widest channel in r²SCAN+rVV10 itself. The path is the lowest over all those hops, which may be joined through copies by symmetry. Hops that looked far lower than the highest weren't climbed. No path was tried on which the atom stays behind in place of one of the sheet's, so a lower route may exist. The landings and the path were chosen on the coarser k-mesh. In choosing the deepest minimum, one more within 0.15 eV of the lowest was also compared on the finer one.", "lab_check": "The barriers are unchecked, as we found no measured one for a metal's passage through a known opening. Against related measurements, mostly on supported sheets or bulk crystals, r²SCAN+rVV10 missed two of our marks. Taking a top under the free atom's energy plus 0.3 eV as passable, it gave 4 of 5 reported outcomes (3 of them inferred with DFT's help), but not the only one that was blocked, Au at bilayer silica. For K on graphene it gave a binding 46% (0.46 eV) stronger, and a height just over 7% lower, than those on graphite, against marks of 25% and 7%. It met our marks on 6 bond lengths in graphene's holes (1.2% off on average; 4 are EXAFS fits of N-doped carbon powders) and on adatoms' sites and magnetism (5 of 6 right, but not Co's site).", "known_errors": "The search can miss a lower path or minimum. A second one, with other random starts and twice the effort, moved 5 of 58 random cases' barriers by over 0.1 eV: one down by 0.4 eV (53%), and four up by 8 to 14%. Another learned potential led DFT to a barrier over 0.1 eV lower in 2 of 27 (by 4 to 5%), and to such a deeper minimum in 1 of 28 (by 7% of its binding). Cells about twice as large moved 10 barriers by 0.05 eV on average (1.5% of their mean, but 45% of the smallest), and their binding energies by up to 7%, though the cases that depend most on the k-mesh weren't among them. In 4 cases VASP, on the same structures, differed by up to 0.02 eV in the barrier (at most 8%) and up to 0.13 eV in the binding energy (29% of that one).", "definitions": "A minimum counts if the guest has pulled none of the sheet's atoms from its place and lies within 4.1 Å of the defect's axis, or else only where no other was found. A landing is the lowest such one that an atom dropped from that side relaxed into, which can lie within the sheet, or at which the proposed paths stopped at over 1.8 Å from the middle on that side, if the way from there has the same top. A barrier is the path's top over that landing, so it leaves out the energy to get away again afterwards. The binding energy is the free atom's and the empty sheet's, less that of the deepest minimum that counts, which needn't lie on the path. A height is over the sheet's middle plane, as that lies about the atom. The solid metal is fcc Pb.", "empty_sheet": {"cell": "Pt16S30", "unstrained_lattice_constant_A": 3.524, "faces_are_alike": true, "widest_straight_channel_radius_to_the_nuclei_A": 1.9, "cell_moment_muB": {"r²SCAN+rVV10": 0.0, "HSE06+rVV10": 0.0, "rev-vdW-DF2": 0.0, "RPBE": 0.0}, "highest_filled_and_lowest_empty_level_from_the_upper_vacuum_eV": {"r²SCAN+rVV10": [-6.14, -5.29], "HSE06+rVV10": [-6.33, -5.17]}, "about": "This is the lowest form that was found from starts near the plain cut. One whose atoms have hopped to other sites could be lower.", "largest_move_as_the_opening_relaxed_A": 0.17}, "free_atom_moment_muB": {"r²SCAN+rVV10": 2.0, "HSE06+rVV10": 2.0, "rev-vdW-DF2": 2.0, "RPBE": 2.0}, "outcome": "In r²SCAN+rVV10 the opening holds the atom 2.4 eV more tightly than the perfect sheet does, so getting away costs more than passing.", "energies": {"barrier_from_above_eV": {"r²SCAN+rVV10": 2.01, "HSE06+rVV10": 1.82, "rev-vdW-DF2": 2.14, "RPBE": 2.28}, "binding_energy_eV": {"r²SCAN+rVV10": 4.01, "HSE06+rVV10": 4.21, "rev-vdW-DF2": 3.85, "RPBE": 3.0}, "top_over_the_free_atom_eV": {"r²SCAN+rVV10": -2.0, "HSE06+rVV10": -2.38, "rev-vdW-DF2": -1.71, "RPBE": -0.72}, "deepest_minimum_over_the_solid_metal_eV": {"r²SCAN+rVV10": -0.91}, "top_over_the_solid_metal_eV": {"r²SCAN+rVV10": 1.1}, "deepest_minimum_over_an_adatom_on_the_perfect_sheet_eV": {"r²SCAN+rVV10": -2.39, "HSE06+rVV10": -2.65, "rev-vdW-DF2": -2.12, "RPBE": -1.95}, "top_over_an_adatom_on_the_perfect_sheet_eV": {"r²SCAN+rVV10": -0.38, "HSE06+rVV10": -0.83, "rev-vdW-DF2": 0.02, "RPBE": 0.33}}, "agreement": {"barrier_from_above": "The 4 functionals span 0.46 eV (23% of r²SCAN+rVV10's value), and agree on the sign.", "binding_energy": "The 4 functionals span 1.21 eV (30% of r²SCAN+rVV10's value), and agree on the sign.", "top_over_the_free_atom": "The 4 functionals span 1.66 eV (83% of r²SCAN+rVV10's value), and agree on the sign."}, "rates": {"about": "log₁₀ of the passages a second of an atom at the upper landing, by Arrhenius's law with an assumed, and not calculated, attempt frequency of 10¹³ per second. It leaves out getting away on the far side, and the atom's leaving by easier ways.", "at_100_C": {"r²SCAN+rVV10": -14.1, "HSE06+rVV10": -11.6, "rev-vdW-DF2": -15.9, "RPBE": -17.8, "spread_in_decades": 6.2}, "at_400_C": {"r²SCAN+rVV10": -2.0, "HSE06+rVV10": -0.6, "rev-vdW-DF2": -3.0, "RPBE": -4.1, "spread_in_decades": 3.4}}, "landing_from_above": {"height_A": 2.13, "nearest_neighbours_A": {"Pt": [2.76, 2.76]}, "guest_hirshfeld_moment_muB": 0.0, "guest_bader_charge_e": 0.8, "largest_move_of_a_sheet_atom_A": 0.18, "cell_moment_muB": {"r²SCAN+rVV10": 0.0, "HSE06+rVV10": 0.0, "rev-vdW-DF2": 0.0, "RPBE": 0.0}, "highest_filled_and_lowest_empty_level_from_the_upper_vacuum_eV": {"r²SCAN+rVV10": [-5.52, -5.02], "HSE06+rVV10": [-5.83, -4.96]}}, "top_of_the_path": {"height_A": -0.17, "nearest_neighbours_A": {"Pt": [2.57, 2.59, 2.73], "S": [2.6]}, "guest_hirshfeld_moment_muB": 0.01, "guest_bader_charge_e": 0.93, "sheet_bonds_opened": ["Pt–S from 2.35 to 4.01 Å"], "largest_move_of_a_sheet_atom_A": 1.87, "cell_moment_muB": {"r²SCAN+rVV10": 0.0, "HSE06+rVV10": 0.0, "rev-vdW-DF2": 0.0, "RPBE": 0.0}, "highest_filled_and_lowest_empty_level_from_the_upper_vacuum_eV": {"r²SCAN+rVV10": [-5.57, -5.37], "HSE06+rVV10": [-5.77, -5.31]}, "energy_of_bending_the_sheet_alone_eV": 3.12}, "path": {"about": "From above to below, in r²SCAN+rVV10, without the finer mesh. Energies count from the landing from above, and the images' include the smearing's entropy.", "steps": [{"minimum_eV": 0.0, "height_A": 2.13, "nearest_neighbours_A": {"Pt": [2.76, 2.76]}}, {"hop": "climbed", "top_eV": 1.9, "images_height_A": [2.13, 2.02, 1.82, 0.83, -0.17, -0.97, -1.73, -1.99, -2.13], "images_eV": [0.0, 0.82, 1.42, 1.75, 1.94, 1.91, 1.57, 0.77, 0.0], "images_cell_moment_muB": [0, 0, 0, 0, 0, 0, 0, 0, 0]}, {"minimum_eV": 0.0, "height_A": -2.13, "nearest_neighbours_A": {"Pt": [2.76, 2.76]}}], "crosses_this_far_from_the_axis_A": 0.8}, "structures": {"about": "Cartesian positions in Å, from r²SCAN+rVV10, of the guest and of 24 of the sheet's atoms about its way.", "cell": [[14.094, 0.0, 0.0], [-7.047, 12.206, 0.0], [0.0, 0.0, 16.0]], "empty": ["Pt -0.80 1.38 0.00", "Pt -2.62 4.54 0.00", "S -0.84 3.47 1.19", "S -2.58 2.47 -1.19", "Pt 0.80 -1.38 0.00", "S 2.58 -2.47 1.19", "S 0.84 -3.47 -1.19", "Pt 2.59 1.50 -0.08", "S 4.33 0.50 1.22", "S 2.55 -0.49 -1.29", "Pt 0.87 4.53 -0.05", "S 2.60 3.50 1.22", "S 0.85 2.45 -1.29", "Pt 4.35 -1.51 -0.05", "S 4.42 2.55 -1.22", "S -4.42 -2.55 1.22", "Pt -4.35 1.51 0.05", "S -2.55 0.49 1.29", "S -4.33 -0.50 -1.22", "S -4.38 3.56 1.29", "Pt -0.87 -4.53 0.05", "Pt -2.59 -1.50 0.08", "S -0.85 -2.45 1.29", "S -2.60 -3.50 -1.22"], "landing_from_above": ["Pb 0.74 0.43 2.15", "Pt -0.80 1.49 0.11", "Pt -2.64 4.55 -0.04", "S -0.88 3.60 1.23", "S -2.70 2.52 -1.30", "Pt 0.89 -1.43 0.11", "S 2.68 -2.56 1.23", "S 0.83 -3.60 -1.30", "Pt 2.58 1.49 -0.07", "S 4.34 0.48 1.24", "S 2.57 -0.53 -1.24", "Pt 0.87 4.57 -0.04", "S 2.58 3.52 1.24", "S 0.82 2.49 -1.24", "Pt 4.39 -1.53 -0.04", "S 4.41 2.55 -1.20", "S -4.42 -2.55 1.23", "Pt -4.38 1.52 0.03", "S -2.58 0.52 1.28", "S -4.33 -0.50 -1.22", "S -4.39 3.57 1.25", "Pt -0.87 -4.55 0.03", "Pt -2.58 -1.49 0.08", "S -0.84 -2.50 1.28", "S -2.59 -3.50 -1.22"], "top_of_the_path": ["Pb -0.74 0.26 -0.18", "Pt -0.88 2.46 -1.52", "Pt -2.72 4.59 -0.15", "S -0.85 3.34 0.65", "S -3.13 2.68 -1.58", "Pt 1.06 -1.54 0.19", "S 2.76 -2.62 1.42", "S 0.87 -3.59 -1.15", "Pt 2.70 1.47 -0.10", "S 4.32 0.49 1.33", "S 2.68 -0.60 -1.18", "Pt 0.94 4.57 -0.21", "S 2.57 3.51 1.15", "S 1.39 2.67 -1.71", "Pt 4.44 -1.58 0.12", "S 4.52 2.55 -1.20", "S -4.64 -2.75 1.52", "Pt -4.44 1.51 0.05", "S -2.77 0.49 1.42", "S -4.41 -0.59 -1.08", "S -4.38 3.58 1.23", "Pt -0.87 -4.55 0.13", "Pt -2.72 -1.58 0.22", "S -0.82 -2.53 1.41", "S -2.63 -3.51 -1.07"]}, "run_times": ["relaxation with r²SCAN+rVV10 in our DFT code (3 atoms): 8 s on 8 vCPUs (AMD EPYC).", "starting structures, relaxed by the learned potential PET-MAD-S 1.6 (46 atoms): 41 s on 4 vCPUs (AMD EPYC).", "r²SCAN+rVV10 relaxations in our DFT code, with searches for lower electronic states, 21 runs (46 to 47 atoms): 76 to 492 s each on 16 vCPUs (AMD EPYC, Intel Xeon).", "a search for resting places and paths, by the learned potential PET-MAD-S 1.6 (47 atoms): 502 s on 8 vCPUs (AMD EPYC).", "r²SCAN+rVV10 climbing elastic band in our DFT code, with a search for lower electronic states at its top (47 atoms): 853 s on 16 vCPUs (AMD EPYC).", "single points in our DFT code, with searches for lower electronic states, by r²SCAN+rVV10, rev-vdW-DF2, RPBE, 5 runs (1 to 47 atoms): 300 to 1,398 s each on 16 vCPUs (AMD EPYC, AMD EPYC 9755).", "HSE06+rVV10 single point in our DFT code, started from r²SCAN+rVV10's, with searches for lower electronic states, 3 runs (1 to 47 atoms): 31 to 68 s each on one H100.", "single points in our DFT code, with searches for lower electronic states, by r²SCAN+rVV10 (46 atoms): 722 s on 16 vCPUs (Intel Xeon).", "HSE06+rVV10 single point in our DFT code, started from r²SCAN+rVV10's, with searches for lower electronic states (46 atoms): 42 s on one H200.", "r²SCAN+rVV10 relaxation of the solid metal in our DFT code (1 atoms): 24 s on 8 vCPUs (AMD EPYC 9755)."]}